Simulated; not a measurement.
{"formula": "Zr6NS", "space_group": "R32", "property": "electric field gradients and quadrupole couplings", "method": {"name": "r²SCAN", "program": "dft", "known_error": "In our tests on 74 crystals, 83 quadrupole couplings of various elements lay typically 10% from the measured ones, and within 25% four times in five, though small ones can be far off."}, "notes": ["The gradients are for atoms at rest. Vzz is the tensor's principal value of largest size. A coupling is the size of eQVzz/h, for the isotope's tabulated quadrupole moment Q (Stone, IAEA, INDC(NDS)-0833, 2021). A site's number counts its element's sites in the structure's order."], "caution": "Some of these results are doubtful; see the notes after them.", "structure": {"cell": {"a": 5.779, "c": 33.291}, "sites": [["Zr", "9d", 0.3226, 0, 0], ["Zr", "9e", 0.3516, 0, 0.5], ["Zr", "18f", 0.008, 0.6853, 0.089], ["N", "6c", 0, 0, 0.1278], ["S", "6c", 0, 0, 0.2881]], "relaxed_in": "r²SCAN", "starting_structure": "a calculated one, made by putting other elements into a structure from the Materials Project or the Crystallography Open Database and relaxing it with the learned potential PET-OMat"}, "values": {"sites": {"Zr1": {"Vzz_1e21_V_per_m2": -6.15, "asymmetry": 0.59, "isotope": "91Zr", "quadrupole_coupling_size_MHz": 26.2, "highest_NQR_line_MHz": 7.41}, "Zr2": {"Vzz_1e21_V_per_m2": -9.36, "asymmetry": 0.33, "isotope": "91Zr", "quadrupole_coupling_size_MHz": 39.8, "highest_NQR_line_MHz": 11.7}, "Zr3": {"Vzz_1e21_V_per_m2": -7.76, "asymmetry": 0.32, "isotope": "91Zr", "quadrupole_coupling_size_MHz": 33.0, "highest_NQR_line_MHz": 9.72}, "N": {"Vzz_1e21_V_per_m2": -0.27, "asymmetry": 0.0, "Vzz_axis": "along c", "isotope": "14N", "quadrupole_coupling_size_MHz": 0.135, "highest_NQR_line_MHz": 0.101}, "S": {"Vzz_1e21_V_per_m2": -0.48, "asymmetry": 0.0, "isotope": "33S", "quadrupole_coupling_size_MHz": 0.81, "highest_NQR_line_MHz": 0.405}}}, "ground_state": {"method": "r²SCAN", "program": "dft", "energy_above_hull_meV_per_atom": 50, "magnetic_order": "none"}, "notes_on_the_results": {"notes": ["By Löwdin's projections, N's p orbital along the axis of Vzz holds 1.41 electrons, and the two across it 1.40 each on average. These counts move charge from anions to cations, so they compare only between sites with like neighbours, and to about 0.03 electron. In our tests an imbalance of under 0.2 electron followed the gradient poorly.", "At Zr1, Zr2, Zr3 and S, a coarser mesh of k-points may change the gradient by up to a quarter, or by 0.04 × 10²¹ V/m² where it is small.", "The remaining notes are on the crystal's structure and ground state.", "Another structure of this formula, one from Alexandria in space group P-31c, lies 23 meV per atom below the crystal."]}, "run_times": {"this_property": ["r²SCAN single point with electric field gradients, 2 runs (16 atoms): 15 s (338 k-points) and 23 s (722 k-points) on 16 vCPUs (AMD EPYC).", "r²SCAN single point (16 atoms, 338 k-points): 24 s on 16 vCPUs (AMD EPYC).", "Together these used 17 vCPU-minutes."]}}